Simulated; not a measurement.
{"formula": "CsLi2CeCl6", "space_group": "R-3", "property": "effective masses", "method": {"name": "r²SCAN+U without spin–orbit coupling or phonons, as the bare bands' conductivity masses, averaged over each edge's carriers at 300 K", "program": "The DFT code and BoltzTraP2 26.3.1"}, "notes": ["A carrier's mass is the harmonic mean over directions.", "The distance to the next band is the least at one k-point, among the states within 0.1 eV of the edge.", "A density-of-states mass is that of one band with both spins which would hold as many carriers.", "The moments are held in their order, which a real crystal may have lost at 300 K. Another order, even of nearly the same energy, can halve or double a heavy mass.", "Values are capped at 50 mₑ. A heavier mass is only rough, and the interpolation's noise can make it far too light.", "These masses can depend strongly on the U, and with the same U two codes differed by a quarter in one of our tests. Real carriers in such a crystal may hop as small polarons, which are left out.", "Coordinates of k are in the reciprocal axes of the conventional cell.", "The remaining notes are on the crystal's structure and ground state.", "In our tests on UO₂, CeO₂ and CeF₃, the gap in r²SCAN+U was about 1 to 3 eV too narrow (against the measured gaps in Chen and Kaltsoyannis, J. Phys. Chem. C 126, 11426, 2022; Lukens et al., Chemical Science, 2023; and Itoh et al., Journal of Luminescence, 2009).", "r²SCAN+U can choose the wrong magnetic order, or give one to a crystal that really has none."], "caution": "Some of these results are doubtful; see the notes after them.", "values": {"electron_mass_mₑ": "over 50", "electron_masses_by_direction_mₑ": {"in the ab plane": "over 50", "along c": "over 50"}, "electron_density_of_states_mass_mₑ": 27, "effective_density_of_conduction_states_at_300_K_per_cm3": 3.6e+21, "conduction_bottom_at": "zone-boundary point k = (0.5, 0, 0.5)", "distance_to_the_next_conduction_band_of_its_spin_eV": 0.0, "distance_to_the_conduction_bottom_of_the_other_spin_eV": 0.82, "hole_mass_mₑ": "over 50", "hole_masses_by_direction_mₑ": {"in the ab plane": "over 50", "along c": "over 50"}, "hole_density_of_states_mass_mₑ": 24, "effective_density_of_valence_states_at_300_K_per_cm3": 2.9e+21, "valence_top_at": "zone-boundary point k = (0.5, 0, 0.5)", "distance_to_the_next_valence_band_of_its_spin_eV": 2.27, "distance_to_the_valence_top_of_the_other_spin_eV": 2.25}, "structure": {"cell": {"a": 6.733, "c": 24.96}, "sites": [["Cs", "3a", 0, 0, 0], ["Li", "6c", 0, 0, 0.1717], ["Ce", "3b", 0, 0, 0.5], ["Cl", "18f", 0.0012, 0.3503, 0.442]], "relaxed_in": "r²SCAN+U (U = 1 eV on Ce)", "starting_structure": "a calculated one from the Alexandria database"}, "ground_state": {"method": "r²SCAN+U", "program": "dft", "energy_above_hull_meV_per_atom": 41, "magnetic_order": "ferromagnetic", "kind_of_order_is_decided_in_this_method": false}, "notes_on_the_results": {"notes": ["Electrons, whose edge lies at the zone-boundary point k = (0.5, 0, 0.5): 140 mₑ in the ab plane and 2000 along c, with a harmonic mean of 210. Their density-of-states mass, that of one band with both spins which would hold as many carriers as all their valleys do, is 27.3 mₑ. At the edge's own wavevector, the next band of its spin lies 0.04 eV higher. Among the states within 0.1 eV of the edge, that vertical distance falls to zero. The other spin's edge lies about 0.82 eV higher.", "Holes, whose edge lies at the zone-boundary point k = (0.5, 0, 0.5): 12000 mₑ in the ab plane and over 100000 along c, with a harmonic mean of 18000. Their density-of-states mass, that of one band with both spins which would hold as many carriers as all their valleys do, is 23.9 mₑ. At the edge's own wavevector, the next band of its spin lies 2.31 eV lower. Among the states within 0.1 eV of the edge, that vertical distance falls to about 2.27 eV. The other spin's edge lies about 2.25 eV lower.", "The gap of these bands, 2.16 eV, is well under HSE06's, 4.85, so their edges may be other states than the real ones, or have other shapes.", "The conduction band may be cerium's 4f, which r²SCAN misplaces.", "The remaining notes are on the crystal's structure and ground state.", "The magnetic order is undecided, since the lowest states are too close to rank with confidence."], "on_the_method": {"known_error": "We have no test on magnets or on bands as narrow as its electrons' and holes', whose masses depend strongly on the functional and the U, and whose real carriers often hop as small polarons."}}, "run_times": {"this_property": ["r²SCAN+U single point with band energies, 4 runs (10 atoms, 196 k-points, spin-polarised): from 29 s (bands at 35 k-points) to 84 s (bands at 320 k-points) on 16 vCPUs (Intel Xeon), summing to 3.5 min.", "BoltzTraP2, band interpolation and Boltzmann transport (10 atoms, 4 bands, 35 irreducible k-points): 3 s on 4 vCPUs (AMD EPYC).", "Together these used 56 vCPU-minutes."]}}